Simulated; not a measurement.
{"formula": "Sc6C2O3N", "space_group": "C2/m", "property": "optical response and colour of a metal", "method": {"name": "r²SCAN", "program": "dft", "known_error": "In our tests on 21 metals, its reflectance near 633 nm missed the measured one by 4 percentage points in the median, but by 19 to 28 in copper, TiN and AuAl₂, and in an earlier test by 38 in VN."}, "notes": ["The spectrum is that of independent particles, without local fields or spin–orbit coupling. The free electrons' damping isn't calculated, but taken as 0.1 eV. The transitions between bands are smeared by 0.1 eV, and their lifetimes, which would smooth peaks and dips, are left out.", "A reflectance is a flat surface's at normal incidence, and the colour is that of its mirror reflection in daylight. They and ε are means over polarisations. The film is free-standing and has that mean ε, and the sunlight is AM1.5G. The sphere is far smaller than the wavelength, and a value for a range is a mean over photon energy.", "The lowest plasmon is taken as the first energy at which ε₁ rises through zero with an ε₂ under 2, or under 5 if that zero is sharp. The strongest peak of energy loss can lie far higher."], "values": {"unscreened_plasma_energy_of_free_electrons_eV": 3.93, "least_unscreened_plasma_energy_over_polarisations_eV": 3.78, "polarisation_of_plasmon_and_onset": "none, as they are those of the mean ε", "lowest_plasmon_eV": 1.36, "interband_onset_eV": null, "width_of_clear_window_above_plasmon_eV": 0.39, "reflectance_percent": {"450 nm": 29, "550 nm": 26, "633 nm": 20, "650 nm": 19}, "permittivity_at_633_nm": {"ε1": 6.2, "ε2": 2.0}, "interband_ε2": {"0.5 eV": 0.79, "0.75 eV": 0.23, "1 eV": 0.1, "1.25 eV": 0.05, "1.5 eV": 0.06, "2 eV": 1.9, "3 eV": 6.2, "5 eV": 6.1}, "colour_CIELAB": {"L*": 57, "a*": -5, "b*": -6, "C*": 8}, "sunlight_absorbed_by_an_opaque_piece_percent": 62, "daylight_through_a_10_nm_film_percent": 64, "width_of_hyperbolic_range_eV": 0.0, "absorption_of_a_small_sphere_in_water_um2_per_um3": {"400 to 700 nm": 10, "700 to 1350 nm": 19}, "mean_interband_ε2_from_800_to_2500_nm": 0.18}, "structure": {"cell": {"a": 5.553, "b": 9.621, "c": 5.554, "beta": 109.44}, "sites": [["Sc", "4i", 0.2462, 0, 0.2391], ["Sc", "8j", 0.2465, 0.3333, 0.2397], ["C", "4g", 0, 0.1668, 0], ["O", "2c", 0, 0, 0.5], ["O", "4h", 0, 0.3341, 0.5], ["N", "2b", 0, 0.5, 0]], "relaxed_in": "r²SCAN", "starting_structure": "a calculated one from the Alexandria database"}, "ground_state": {"method": "r²SCAN", "program": "dft", "energy_above_hull_meV_per_atom": 0, "magnetic_order": "none"}, "notes_on_the_results": {"notes": ["The free electrons' plasma energy is 3.93 eV (4.1 at 10° from a, 3.9 along b and 3.8 nearly perpendicular to the ab plane). With the transitions between bands, the lowest plasmon lies at 1.36 eV, where the mean ε₁ rises through zero and ε₂, with the free electrons' part, is 0.65.", "Up to 8 eV, the mean ε₂ of the transitions between bands has local peaks of 6.5 at 2.8 eV and 8.3 at 6.0 eV. It is already over 1 at 0.3 eV, the lowest energy that is looked at, so no onset is given. But it falls under 1 higher up. Counting only energies below 5 eV, it stays there longest from 0.47 eV, and that stretch ends at 1.75 eV. It stays under 1 from the plasmon up to 1.75 eV, which is a clear window of 0.39 eV.", "At 633 nm, depending on the polarisation, the reflectance runs from 16 to 22%, a contrast of 5 points by the unrounded values.", "Between 0.5 and 5 eV, a small sphere of it in water absorbs with its most prominent peak at 1.17 eV, where its cross-section for each volume is 112 μm² per μm³ and ε is −3.6 + 1.1i for the polarisation that absorbs most. The sphere's plasmon needs ε₁ near −3.5 and a small ε₂."]}, "run_times": {"this_property": ["r²SCAN single point with independent-particle optics (12 atoms, 8×8×8 k-mesh, 127 bands, k·p interpolation between the k-points): 53 s on 16 vCPUs (AMD EPYC)."]}}